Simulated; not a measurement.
{"material": "A free film of tetragonal (P4₂/nmc) HfO2 with (101) faces, 6 layers of cations thick, at its crystal's own lattice, bare, doped with 1 × (1 Ce for Hf) in the cell", "series": ["A free film of tetragonal (P4₂/nmc) HfO2 with (101) faces, 6 layers of cations thick, at its crystal's own lattice, bare, doped with 1 × (a dopant's neutral group) in the cell. What changes is the dopant.", "A free film of HfO2, 6 layers of cations thick, with 4 in each, at its crystal's own lattice, doped with 1 × (1 Ce for Hf) in the cell. What changes is the phase and its face.", "A free film of a compound in the phase tetragonal (P4₂/nmc) with (101) faces, 6 layers of cations thick, at its crystal's own lattice, bare, doped with 1 × (1 Ce for the host's cation) in the cell. What changes is the compound."], "method": "Plane-wave PAW DFT in VASP 6.6.1, with static nuclei and a 600 eV cutoff, on a neutral periodic film of Hf23CeO48 with 14 Å of vacuum and a dipole correction. It was cut from the crystal's r²SCAN+rVV10 structure (indexed on a cell of 3.565, 3.565 and 5.157 Å at 90.0°, 90.0° and 90.0°), with a face of 7.131 × 7.212 Å at 60.4°. Energies are on a 1×2 k-mesh that is shifted off Γ. Levels are on a 2×2 one with Γ, which can miss a band's edge, and so are HSE06's energies, as differences from r²SCAN+rVV10's. One-shot HSE06 is HSE06's energy and levels on r²SCAN+rVV10's orbitals, without self-consistency. There is no vibrational energy, substrate or electrode. The cell has 24 cation sites, 4 in each layer, so the dopants aren't dilute. At each depth the learned potential PET-MAD, with an electrostatic term of ours, searched their sites and surroundings, from the undoped film's r²SCAN+rVV10 structure. The dopants stay in the named layers of cations, or for an anion beside them, and anything that only balances their charge may lie about a layer further. The middle is only 2 layers under a face's, so it isn't the bulk. It is both central layers, which dopants may share, so the sign of the vacuum's step there can depend on which the search took. r²SCAN+rVV10 relaxed the lowest few, with every atom free and steps from PET-MAD, and the other functionals' values are single points on the lowest that keeps the phase, or failing that the lowest. For the solution energy the undoped film takes up 1 cation of fluorite CeO2 and gives off 1 cation of monoclinic HfO2. By our own mark, a doped film keeps its phase if the bonds of the half of its cations that lie furthest from the dopants are, as vectors, within 0.16 Å of the undoped film's on average.", "known_errors": ["r²SCAN+rVV10's segregation energies, against 4 estimated from annealed surfaces (Y in ZrO2 and Al2O3, Ca in MgO and Mg in Al2O3): 143% off on average (our mark is 50%), and 3 are too large in size; 4 of 4 have the right sign. This missed our marks. Their trends across dopants, and the solution energies, are unchecked.", "The crystals' ionisation energies in HSE06, one-shot or self-consistent, against 9 from photoemission on oxides and GaN: 7% off on average (our mark is 10%), and 3 are too large in size; the changes between them are 71% off (mark 50%), and 24 of 27 go the right way. This missed our marks.", "A search with twice the effort, from another seed, found a lower form, by over 0.05 eV a cell, in 3 of 35 of the dopants' depths that keep their phase. The largest gain was 1.05 eV a cell, or 70% of their mean solution energy.", "In PBEsol, Quantum ESPRESSO's energies for each area differ from VASP's by 1.1% on average, in 82 of our bare films.", "On average over the 348 of our bare HfO2 films that had both, one-shot HSE06 differs from self-consistent HSE06 by 0.3% in the energy for each area, +0.05 eV (+0.6%) in the ionisation energy and +0.13 eV (+2.5%) in the gap.", "Another code, our DFT code, with its own PAW files, puts the polar, antipolar and tetragonal crystals' r²SCAN+rVV10 energies over the monoclinic's within 2.1 meV per cation of VASP's, and within 3.5%.", "A dopant's own empty level may be further off. One-shot gaps are wider than self-consistent ones by 10% in TiO2, 32% in CeO2, and within 5% of them in our other compounds that had both.", "A doped film often has several nearly tied forms, and which is lowest can change the vacuum's step by 1 eV, or as much as its whole size."], "doubts": ["Some of these results are doubtful; see the notes after them."], "thickness_at_the_crystal's_density_nm": 1.76, "segregation_energy_eV_per_Ce": {"about": "The film's energy with the dopants there, over that with them in its middle.", "in the top layer": {"r²SCAN+rVV10": -1.211, "r²SCAN": -1.199, "PBEsol": -1.088, "LDA": -1.139, "one-shot HSE06": -1.078, "methods_agree_on_the_sign": "yes"}, "in the second layer": {"r²SCAN+rVV10": -0.011, "r²SCAN": -0.029, "PBEsol": -0.027, "LDA": -0.021, "one-shot HSE06": -0.047, "methods_agree_on_the_sign": "too close to tell"}}, "about_the_edges": "Against the vacuum beside each face. The film's own edges are its last filled and first empty levels, wherever in the film they lie.", "the_undoped_film's_own_edges_eV": {"r²SCAN+rVV10": {"top": {"ionisation_energy": 7.16, "electron_affinity": 2.4}, "bottom": {"ionisation_energy": 7.15, "electron_affinity": 2.4}, "gap": 4.76}, "one-shot HSE06": {"top": {"ionisation_energy": 7.91, "electron_affinity": 1.93}, "bottom": {"ionisation_energy": 7.9, "electron_affinity": 1.93}, "gap": 5.97}}, "about_the_sites": "Coordinations are Hoppe's effective ones, with their weighted bond lengths, and charges are Bader's.", "with_the_dopants": {"in the top layer": {"search": "PET-MAD relaxed 181 starts, of which 5 left the phase, and r²SCAN+rVV10 relaxed 4. Of PET-MAD's starts, 7 came from the forms that like dopants or hosts take. The others ended -0.25 (out of the phase), +0.00 and +0.22 eV from this one.", "r²SCAN+rVV10_change_in_the_bonds_far_from_them_A": 0.0, "that_change_in_each_layer_from_the_top_A": [0.18, 0.03, 0.01, 0.0, 0.0, 0.0], "solution_energy_eV_per_Ce": {"r²SCAN+rVV10": -0.811, "r²SCAN": -0.813, "PBEsol": -0.768, "LDA": -0.82, "one-shot HSE06": -0.768, "methods_agree_on_the_sign": "yes"}, "change_from_the_undoped_film_in_the_top's_vacuum_over_the_bottom's_eV": {"r²SCAN+rVV10": -0.43, "r²SCAN": -0.43, "PBEsol": -0.41, "LDA": -0.41}, "the_film's_own_edges_eV": {"r²SCAN+rVV10": {"top": {"ionisation_energy": 6.73, "electron_affinity": 4.81}, "bottom": {"ionisation_energy": 7.16, "electron_affinity": 5.24}, "gap": 1.92}, "one-shot HSE06": {"top": {"ionisation_energy": 7.47, "electron_affinity": 2.92}, "bottom": {"ionisation_energy": 7.9, "electron_affinity": 3.35}, "gap": 4.55}}, "r²SCAN+rVV10_sites": [{"what": "Ce", "depth_under_the_top_layer_A": -0.2, "coordination": 6.5, "bond_A": 2.309, "bader_charge_e": 2.39}]}, "in the second layer": {"search": "PET-MAD relaxed 183 starts, of which 6 left the phase, and r²SCAN+rVV10 relaxed 4. Of PET-MAD's starts, 9 came from the forms that like dopants or hosts take. The others ended -0.45 (out of the phase), +0.00 and +0.00 eV from this one.", "r²SCAN+rVV10_change_in_the_bonds_far_from_them_A": 0.02, "that_change_in_each_layer_from_the_top_A": [0.26, 0.17, 0.07, 0.03, 0.01, 0.01], "solution_energy_eV_per_Ce": {"r²SCAN+rVV10": 0.389, "r²SCAN": 0.357, "PBEsol": 0.293, "LDA": 0.298, "one-shot HSE06": 0.263, "methods_agree_on_the_sign": "yes"}, "change_from_the_undoped_film_in_the_top's_vacuum_over_the_bottom's_eV": {"r²SCAN+rVV10": 0.0, "r²SCAN": 0.0, "PBEsol": -0.01, "LDA": -0.01}, "the_film's_own_edges_eV": {"r²SCAN+rVV10": {"top": {"ionisation_energy": 7.16, "electron_affinity": 5.23}, "bottom": {"ionisation_energy": 7.16, "electron_affinity": 5.23}, "gap": 1.92}, "one-shot HSE06": {"top": {"ionisation_energy": 7.91, "electron_affinity": 3.46}, "bottom": {"ionisation_energy": 7.9, "electron_affinity": 3.45}, "gap": 4.45}}, "r²SCAN+rVV10_sites": [{"what": "Ce", "depth_under_the_top_layer_A": 2.94, "coordination": 7.9, "bond_A": 2.305, "bader_charge_e": 2.4}]}, "in the middle": {"search": "PET-MAD relaxed 182 starts, of which 35 left the phase, and r²SCAN+rVV10 relaxed 3. Of PET-MAD's starts, 8 came from the forms that like dopants or hosts take. The others ended +0.00 and +0.00 eV from this one.", "r²SCAN+rVV10_change_in_the_bonds_far_from_them_A": 0.05, "that_change_in_each_layer_from_the_top_A": [0.01, 0.03, 0.06, 0.13, 0.1, 0.11], "solution_energy_eV_per_Ce": {"r²SCAN+rVV10": 0.4, "r²SCAN": 0.385, "PBEsol": 0.32, "LDA": 0.319, "one-shot HSE06": 0.31, "methods_agree_on_the_sign": "yes"}, "change_from_the_undoped_film_in_the_top's_vacuum_over_the_bottom's_eV": {"r²SCAN+rVV10": 0.01, "r²SCAN": 0.01, "PBEsol": 0.01, "LDA": 0.01}, "the_film's_own_edges_eV": {"r²SCAN+rVV10": {"top": {"ionisation_energy": 7.15, "electron_affinity": 5.19}, "bottom": {"ionisation_energy": 7.14, "electron_affinity": 5.17}, "gap": 1.97}, "one-shot HSE06": {"top": {"ionisation_energy": 7.9, "electron_affinity": 3.42}, "bottom": {"ionisation_energy": 7.89, "electron_affinity": 3.41}, "gap": 4.48}}, "r²SCAN+rVV10_sites": [{"what": "Ce", "depth_under_the_top_layer_A": 8.79, "coordination": 7.8, "bond_A": 2.301, "bader_charge_e": 2.4}]}}, "r²SCAN+rVV10_structure_with_the_dopants_in_the_top_layer": {"cell_A": [[7.131, 0.0, 0.0], [3.565, 6.269, 0.0], [0.0, 0.0, 30.3]], "fractional_positions": {"O": "0.0873 0.2913 0.7694; 0.6234 0.2913 0.7693; 0.1392 0.7235 0.7663; 0.6373 0.7272 0.7647; 0.7869 0.9468 0.7205; 0.2682 0.9469 0.7204; 0.2952 0.4113 0.7122; 0.7967 0.4090 0.7095; 0.4393 0.6230 0.6720; 0.9396 0.6231 0.6719; 0.9662 0.0694 0.6645; 0.4677 0.0667 0.6635; 0.1064 0.2893 0.6237; 0.6061 0.2895 0.6236; 0.1370 0.7283 0.6156; 0.6357 0.7304 0.6151; 0.7758 0.9527 0.5762; 0.2734 0.9528 0.5762; 0.3053 0.3911 0.5668; 0.8058 0.3906 0.5666; 0.4428 0.6166 0.5276; 0.9424 0.6169 0.5276; 0.4748 0.0528 0.5187; 0.9746 0.0526 0.5185; 0.1128 0.2782 0.4795; 0.6111 0.2784 0.4795; 0.6433 0.7151 0.4704; 0.1438 0.7145 0.4704; 0.7809 0.9404 0.4313; 0.2805 0.9405 0.4312; 0.8121 0.3784 0.4221; 0.3115 0.3790 0.4219; 0.4509 0.6015 0.3826; 0.9497 0.6017 0.3826; 0.4796 0.0428 0.3744; 0.9791 0.0435 0.3742; 0.1185 0.2652 0.3336; 0.6179 0.2653 0.3336; 0.1465 0.7095 0.3259; 0.6461 0.7098 0.3258; 0.7877 0.9277 0.2875; 0.2867 0.9279 0.2875; 0.8154 0.3708 0.2801; 0.3150 0.3716 0.2799; 0.4560 0.5904 0.2368; 0.9556 0.5904 0.2368; 0.4796 0.0439 0.2308; 0.9792 0.0440 0.2306", "Ce": "0.4511 0.0997 0.7481", "Hf": "0.4480 0.5975 0.7402; 0.9564 0.5974 0.7401; 0.9415 0.1189 0.7373; 0.7872 0.9253 0.6446; 0.2895 0.9252 0.6446; 0.2878 0.4263 0.6437; 0.7860 0.4300 0.6421; 0.1258 0.2511 0.5476; 0.6250 0.2511 0.5476; 0.1240 0.7539 0.5474; 0.6239 0.7541 0.5467; 0.9626 0.5770 0.4511; 0.4622 0.5770 0.4510; 0.9609 0.0800 0.4505; 0.4606 0.0807 0.4504; 0.7995 0.9029 0.3552; 0.2995 0.9028 0.3552; 0.7966 0.4084 0.3533; 0.2965 0.4086 0.3532; 0.1366 0.2278 0.2609; 0.6368 0.2276 0.2609; 0.1303 0.7415 0.2577; 0.6303 0.7413 0.2577"}}, "notes_on_the_results": {"doubts": ["The film with the dopants in the top layer is only metastable. Another, in which the bonds far from them change by 0.50 Å, lies 0.25 eV a cell lower in r²SCAN+rVV10. No barrier towards the lower film was calculated, so this one may only rest on a shoulder on the way there.", "The film with the dopants in the second layer is only metastable. Another, in which the bonds far from them change by 0.49 Å, lies 0.45 eV a cell lower in r²SCAN+rVV10. No barrier towards the lower film was calculated, so this one may only rest on a shoulder on the way there.", "The undoped film may have such a lower form too, whether or not its own record has found one, so this doesn't show that the dopants cause it."]}, "run_times": ["a crystal's r²SCAN+rVV10 relaxation in VASP, with steps from PET-MAD (12 atoms): 264 s on 8 vCPUs (AMD EPYC).", "a search of the faces with the learned potential PET-MAD, 2 runs (72 atoms): 217 to 561 s each on 16 vCPUs (AMD EPYC).", "a film's r²SCAN+rVV10 relaxation in VASP, with steps from PET-MAD, 16 runs (72 atoms): 1,765 to 9,359 s each on 16 vCPUs (AMD EPYC, Intel Xeon).", "a search of the dopants' sites with the learned potential PET-MAD, 6 runs (72 atoms): 214 to 357 s each on 32 vCPUs (AMD EPYC).", "a search of the dopants' sites with the learned potential PET-MAD, 4 runs (72 atoms): 41 to 238 s each on 8 vCPUs (AMD EPYC, Intel Xeon).", "a film's relaxation in VASP, with steps from PET-MAD, with no result: 7,699 s on 16 vCPUs (AMD EPYC).", "a film's single points in VASP, in r²SCAN+rVV10, r²SCAN, PBEsol and the LDA, with Bader's charges by critic2, 4 runs (72 atoms): 1,618 to 3,457 s each on 16 vCPUs (AMD EPYC, Intel Xeon).", "a film's one-shot HSE06 single point in VASP, after one in r²SCAN+rVV10, 4 runs (72 atoms): 1,028 to 2,013 s each on 32 vCPUs (AMD EPYC, Intel Xeon).", "a crystal's single points in VASP, in r²SCAN+rVV10, r²SCAN, PBEsol and the LDA, with Bader's charges by critic2 (12 atoms): 244 s on 8 vCPUs (AMD EPYC).", "a crystal's one-shot HSE06 single point in VASP, after one in r²SCAN+rVV10, 3 runs (12 atoms): 135 to 234 s each on 8 vCPUs (AMD EPYC).", "a crystal's r²SCAN+rVV10 relaxation in VASP, with steps from PET-MAD, 2 runs (12 atoms): 352 to 473 s each on 16 vCPUs (AMD EPYC).", "a crystal's single points in VASP, in r²SCAN+rVV10, r²SCAN, PBEsol and the LDA, with Bader's charges by critic2, 2 runs (12 atoms): 176 to 230 s each on 16 vCPUs (AMD EPYC)."]}